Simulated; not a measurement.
{"formula": "BeZnSn2As4", "space_group": "I-42m", "property": "electric field gradients and quadrupole couplings", "method": {"name": "r²SCAN", "program": "dft", "known_error": "In our tests on 74 crystals, 83 quadrupole couplings of various elements lay typically 10% from the measured ones, and within 25% four times in five, though small ones can be far off."}, "notes": ["The gradients are for atoms at rest. Vzz is the tensor's principal value of largest size. A coupling is the size of eQVzz/h, for the isotope's tabulated quadrupole moment Q (Stone, IAEA, INDC(NDS)-0833, 2021).", "Spin–orbit coupling is left out, which can move the gradients at and beside Sn. In our tests it moved some heavy elements' by next to nothing, and Bi's in Bi₂Se₃ by over half.", "The remaining notes are on the crystal's structure and ground state.", "With spin–orbit coupling a gap in r²SCAN is usually too narrow, so it needn't be nearer the real one than the gap without."], "caution": "The crystal's structure or ground state is in some doubt; see the notes after the results.", "values": {"sites": {"Be": {"Vzz_1e21_V_per_m2": 0.045, "asymmetry": 0.0, "isotope": "9Be", "quadrupole_coupling_size_MHz": 0.058, "highest_NQR_line_MHz": 0.029}, "Zn": {"Vzz_1e21_V_per_m2": 2.11, "asymmetry": 0.0, "isotope": "67Zn", "quadrupole_coupling_size_MHz": 6.22, "highest_NQR_line_MHz": 1.87}, "Sn": {"Vzz_1e21_V_per_m2": -1.92, "asymmetry": 0.0}, "As": {"Vzz_1e21_V_per_m2": -17.7, "asymmetry": 0.51, "Vzz_axis": "at right angles to c", "isotope": "75As", "quadrupole_coupling_size_MHz": 133, "highest_NQR_line_MHz": 69.3}}}, "structure": {"cell": {"a": 5.781, "c": 11.359}, "sites": [["Be", "2a", 0, 0, 0], ["Zn", "2b", 0, 0, 0.5], ["Sn", "4d", 0, 0.5, 0.25], ["As", "8i", 0.2364, 0.2364, 0.1066]], "relaxed_in": "r²SCAN", "starting_structure": "a calculated one from the Alexandria database"}, "ground_state": {"method": "r²SCAN", "program": "dft", "energy_above_hull_meV_per_atom": 4, "magnetic_order": "none"}, "notes_on_the_results": {"notes": ["By Löwdin's projections, As's p orbital along the axis of Vzz holds 1.48 electrons, and the two across it 1.16 each on average. These counts move charge from anions to cations, so they compare only between sites with like neighbours, and to about 0.03 electron. In our tests such counts followed large changes of a gradient, but not always those of about 10%.", "The remaining notes are on the crystal's structure and ground state.", "In r²SCAN, a gap as narrow as this crystal's is often half the real one, or less."]}, "run_times": {"this_property": ["r²SCAN single point with electric field gradients (8 atoms, 200 k-points): 11 s on 4 vCPUs (AMD EPYC).", "r²SCAN single point (8 atoms, 200 k-points): 15 s on 4 vCPUs (AMD EPYC).", "Together these used 1.7 vCPU-minutes."]}}